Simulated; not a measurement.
{"formula": "ScCu3Al2", "space_group": "P6_3/mmc", "property": "relaxed structure and formation energy", "method": {"name": "r²SCAN", "program": "dft", "known_error": "On alloys and other crystals with few anions or none in our tests, it missed measured formation enthalpies by 0.05 eV per atom and volumes by 1.5% on average. Its competing phases and elements may have used any of our builds. Put on one zero, their energies agreed within 0.13 meV per atom in nine of ten, but about one magnetic run in fifty ended in another state."}, "notes": ["A learned potential took the relaxation's first steps, and DFT finished it. No distortion of lower symmetry was looked for, except any that an order of spins or orbitals brings, so the crystal may be unstable against one.", "The hull is built from a list of measured and predicted phases of these elements, in the same method. Most of those were relaxed by a learned potential and then loosely by DFT, which in a few left the potential's cell as it was.", "In our tests the cohesive energies of 22 transition metals missed by 0.4 eV per atom on average, and a compound carries its elements' errors in proportion.", "The states at the Fermi level are averaged over about 0.1 eV.", "A label such as Cu1 counts that element's sites, in the structure's order.", "The formation energy is relative to hcp Sc (ferromagnetic in r²SCAN, unlike the real metal; the moments lower that metal by about 40 meV per Sc atom), fcc Cu and fcc Al.", "Our list of phases has no other structure of this formula, so none was compared."], "structure": {"cell": {"a": 4.14, "c": 11.716}, "sites": [["Sc", "2b", 0, 0, 0.25], ["Cu", "2a", 0, 0, 0], ["Cu", "4f", "1/3", "2/3", 0.1387], ["Al", "4f", "1/3", "2/3", 0.5776]], "relaxed_in": "r²SCAN", "before_relaxation": {"source": "a calculated one from the Alexandria database", "space_group": "P6_3/mmc", "cell": {"a": 4.183, "c": 11.754}, "sites": [["Sc", "2b", 0, 0, 0.25], ["Cu", "2a", 0, 0, 0], ["Cu", "4f", "1/3", "2/3", 0.1386], ["Al", "4f", "1/3", "2/3", 0.5809]]}}, "values": {"formation_energy_eV_per_atom": -0.367, "energy_above_hull_meV_per_atom": 36, "cohesive_energy_eV_per_atom": 4.18, "band_gap_eV": 0.0, "states_at_fermi_level_per_eV_per_atom": 0.26, "unenhanced_sommerfeld_coefficient_mJ_per_K2_per_mol_of_atoms": 0.62, "density_g_per_cm3": 5.53, "volume_Å3_per_atom": 14.49, "magnetic_order": "none", "dimensions_of_bonding": 3, "is_polar": false, "nearest_neighbours_Å": {"Cu–Al": 2.5, "Sc–Cu": 2.72}, "neighbours": {"Sc": "8 Cu (6 at 2.72 and 2 at 2.93 Å) and 6 Al at 3.13 Å", "Cu1": "6 Al at 2.56 Å, 6 Cu at 2.89 Å and 2 Sc at 2.93 Å", "Cu2": "4 Al (3 at 2.50 and 1 at 2.53 Å), 4 Cu (1 at 2.61 and 3 at 2.89 Å) and 3 Sc at 2.72 Å", "Al": "7 Cu (3 at 2.50, 1 at 2.53 and 3 at 2.56 Å), 3 Al at 3.00 Å and 3 Sc at 3.13 Å"}, "lowest_mixture_of_other_formulas": [{"formula": "Sc2Cu6Al5", "space_group": "Pm-3", "share_of_atoms": 0.513, "formation_energy_eV_per_atom": -0.411, "structure_is_by_analogy": true}, {"formula": "Sc6Cu16Al7", "space_group": "Fm-3m", "share_of_atoms": 0.382, "formation_energy_eV_per_atom": -0.403, "structure_is_by_analogy": true}, {"formula": "ScCu6Al5", "space_group": "Fddd", "share_of_atoms": 0.105, "formation_energy_eV_per_atom": -0.361, "structure_is_by_analogy": true}], "energy_above_that_mixture_meV_per_atom": 36}, "notes_on_the_results": {"notes": ["The relaxed crystal is itself among the listed phases, one from Alexandria.", "No lower state came from starting with parallel or opposed spins."]}, "run_times": {"relaxation_and_ground_state": ["The learned potential PET-MAD, first guess at the structure, which DFT may not use (12 atoms): 16 s on 4 vCPUs (AMD EPYC).", "r²SCAN single point, 12 runs: from 5 s (12 atoms, 324 k-points, light settings) to 95 s (24 atoms, 150 k-points, spin-polarised, light settings) on 4 vCPUs, summing to 4.3 min.", "r²SCAN relaxation (12 atoms, 324 k-points, 5 steps): 14 s on 4 vCPUs (Intel Xeon 6975P-C).", "r²SCAN single point with band energies (12 atoms, 400 k-points, bands at 128 k-points): 21 s on 4 vCPUs (Intel Xeon 6975P-C).", "Together these used 21 vCPU-minutes."]}}